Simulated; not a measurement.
{"formula": "Hf4GaSnN2", "space_group": "P-6m2", "property": "Bader charges", "method": {"name": "r²SCAN, with Bader's analysis of the density", "program": "our DFT code", "known_error": "In our tests on over 100 crystals, our DFT code's and VASP's mean charges of an element differed by 0.01 e in the median, and by about 0.3 e at most, in perchlorates, where our DFT code's match a calculation with all the electrons."}, "notes": ["Sites are numbered by element in the order of the structure's list, and are given only where an element's atoms differ by 0.05 e or more.", "A Bader charge is not an oxidation state: in a salt it's usually smaller, and in an alloy it also counts how the atoms share the space.", "Our own script averages the atoms' charges, and gives any maximum of the density on a bond between two like atoms of a non-metal or metalloid to those atoms.", "Electrons between the atoms, as in an electride, count as an atom's unless the density has a maximum there.", "The values leave out spin–orbit coupling."], "structure": {"cell": {"a": 3.227, "c": 14.17}, "sites": [["Hf", "2g", 0, 0, 0.3317], ["Hf", "2h", "1/3", "2/3", 0.1538], ["Ga", "1a", 0, 0, 0], ["Sn", "1d", "1/3", "2/3", 0.5], ["N", "2i", "2/3", "1/3", 0.241]], "relaxed_in": "r²SCAN", "starting_structure": "a calculated one from the Open Quantum Materials Database"}, "values": {"mean_charges_e": {"Hf": 1.53, "Ga": -1.13, "Sn": -0.98, "N": -2.0}, "charges_of_unlike_sites_e": {"Hf1": 1.47, "Hf2": 1.59}, "mean_basin_volumes_Å3": {"Hf": 14.0, "Ga": 22.2, "Sn": 25.6, "N": 12.0}}, "ground_state": {"method": "r²SCAN", "program": "our DFT code", "energy_above_hull_meV_per_atom": 77, "magnetic_order": "none"}, "run_times": {"this_property": ["Our DFT code, r²SCAN single point with Bader charges (8 atoms, 900 k-points): 47 s on 4 vCPUs (AMD EPYC)."]}}